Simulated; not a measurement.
{"formula": "CuBeAsO4", "space_group": "I-4", "property": "effective masses", "method": {"name": "r²SCAN without spin–orbit coupling or phonons, as the bare bands' conductivity masses, averaged over each edge's carriers at 300 K", "program": "The DFT code and BoltzTraP2 26.3.1"}, "notes": ["A carrier's mass is the harmonic mean over directions.", "The distance to the next band is the least at one k-point, among the states within 0.1 eV of the edge.", "Coordinates of k are in the reciprocal axes of the conventional cell.", "The remaining notes are on the crystal's structure and ground state.", "r²SCAN binds monovalent Cu in oxides too weakly against divalent Cu and the metal, by about 0.1 eV for each Cu atom in our test against measurement. So it makes Cu₂O unstable against CuO and Cu, though the real one is stable.", "r²SCAN puts Cu's and Ag's filled d levels too high, so such a compound's gap is typically 0.8 to 1.5 eV too narrow, and can close."], "caution": "Some of these results are doubtful; see the notes after them.", "structure": {"cell": {"a": 4.578, "c": 7.444}, "sites": [["Cu", "2a", 0, 0, 0], ["Be", "2c", 0, 0.5, 0.25], ["As", "2b", 0, 0, 0.5], ["O", "8g", 0.1673, 0.2592, 0.3737]], "relaxed_in": "r²SCAN", "starting_structure": "a calculated one from the Alexandria database"}, "values": {"electron_mass_mₑ": 0.45, "electron_masses_by_direction_mₑ": {"in the ab plane": 0.44, "along c": 0.48}, "electron_density_of_states_mass_mₑ": 0.44, "effective_density_of_conduction_states_at_300_K_per_cm3": 7.4e+18, "conduction_bottom_at": "Γ", "distance_to_the_next_conduction_band_eV": 3.42, "hole_mass_mₑ": 7.8, "hole_masses_by_direction_mₑ": {"in the ab plane": 6.5, "along c": 13}, "hole_density_of_states_mass_mₑ": 17, "effective_density_of_valence_states_at_300_K_per_cm3": 1.7e+21, "valence_top_at": "near k = (0.07, 0.68, 0.01)", "distance_to_the_next_valence_band_eV": 0.43}, "ground_state": {"method": "r²SCAN", "program": "dft", "energy_above_hull_meV_per_atom": 51, "magnetic_order": "none"}, "notes_on_the_results": {"notes": ["The gap of these bands, 0.55 eV, is well under HSE06's with spin–orbit coupling, 2.20, so their edges may be other states than the real ones, or have other shapes."], "on_the_method": {"known_error": "We have no test on bands as narrow as its holes', whose masses depend strongly on the functional, and whose real carriers often hop as small polarons."}}, "run_times": {"this_property": ["r²SCAN single point with band energies, 6 runs (7 atoms, 300 k-points): from 8 s (bands at 105 k-points) to 28 s (bands at 320 k-points) on 4 vCPUs, summing to 97 s.", "BoltzTraP2, band interpolation and Boltzmann transport (7 atoms, 2 bands, 432 irreducible k-points): 9 s on 4 vCPUs (AMD EPYC).", "Together these used 7.1 vCPU-minutes."]}}